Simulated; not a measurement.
{"formula": "Y15Si9C", "space_group": "P6_3mc", "property": "relaxed structure and formation energy", "method": {"name": "r²SCAN", "program": "dft", "known_error": "On alloys and other crystals with few anions or none in our tests, it missed measured formation enthalpies by 0.05 eV per atom and volumes by 1.5% on average. Its competing phases and elements may have used one too. Put on one zero, their energies agreed within 0.13 meV per atom in nine of ten, but about one magnetic run in fifty ended in another state."}, "notes": ["A learned potential took the relaxation's first steps, and DFT finished it. No distortion of lower symmetry was looked for, except any that an order of spins or orbitals brings, so the crystal may be unstable against one.", "The hull is built from a list of measured and predicted phases of these elements, in the same method. Most of those were relaxed by a learned potential and then loosely by DFT, which in a few left the potential's cell as it was.", "In our tests the cohesive energies of 22 transition metals missed by 0.4 eV per atom on average, and a compound carries its elements' errors in proportion.", "The states at the Fermi level are averaged over about 0.1 eV.", "A label such as Y1 counts that element's sites, in the structure's order.", "Our list of phases has no other structure of this formula, so none was compared."], "caution": "Some of these results are doubtful; see the notes after them.", "structure": {"cell": {"a": 14.595, "c": 6.49}, "sites": [["Y", "6c", 0.0808, 0.9192, 0], ["Y", "6c", 0.2543, 0.7457, 0.45], ["Y", "6c", 0.4127, 0.5873, 0.0121], ["Y", "12d", 0.0146, 0.3406, 0.736], ["Si", "6c", 0.1321, 0.8679, 0.4661], ["Si", "6c", 0.1991, 0.8009, 0.0168], ["Si", "6c", 0.4666, 0.5334, 0.4737], ["C", "2b", "1/3", "2/3", 0.2323]], "relaxed_in": "r²SCAN", "before_relaxation": {"source": "a calculated one from the Materials Cloud three-dimensional crystals database, as copied in the data set Massive Atomic Diversity", "space_group": "P6_3mc", "cell": {"a": 14.448, "c": 6.357}, "sites": [["Y", "6c", 0.0803, 0.9197, 0], ["Y", "6c", 0.2546, 0.7454, 0.4551], ["Y", "6c", 0.4127, 0.5873, 0.0116], ["Y", "12d", 0.0177, 0.3416, 0.7367], ["Si", "6c", 0.1329, 0.8671, 0.4569], ["Si", "6c", 0.1982, 0.8018, 0.0287], ["Si", "6c", 0.4671, 0.5329, 0.4719], ["C", "2b", "1/3", "2/3", 0.2338]]}}, "values": {"formation_energy_eV_per_atom": -0.794, "energy_above_hull_meV_per_atom": 0, "cohesive_energy_eV_per_atom": 5.25, "band_gap_eV": 0.0, "states_at_fermi_level_per_eV_per_atom": 0.56, "unenhanced_sommerfeld_coefficient_mJ_per_K2_per_mol_of_atoms": 1.33, "density_g_per_cm3": 4.43, "volume_Å3_per_atom": 23.94, "magnetic_order": "ferromagnetic", "kind_of_order_is_decided_in_this_method": false, "net_moment_μB_per_formula_unit": 0.81, "dimensions_of_bonding": 3, "is_polar": true, "nearest_neighbours_Å": {"Y–C": 2.45, "Y–Si": 2.92}, "neighbours": {"Y1": "5 Si (4 at 2.92 to 3.29 and 1 at 3.70 Å) and 6 Y (2 at 3.54, 2 at 3.64 and 2 at 3.66 Å)", "Y2": "1 C at 2.45 Å, 4 Si (2 at 2.94, 1 at 3.09 and 1 at 3.14 Å) and 6 Y (2 at 3.46, 2 at 3.48 and 2 at 3.62 Å)", "Y3": "1 C at 2.46 Å, 5 Si (4 at 2.96 to 3.29 and 1 at 3.75 Å) and 8 Y (4 at 3.48, 2 at 3.64 and 2 at 3.71 Å)", "Y4": "6 Si at 3.00 to 3.09 Å and 8 Y at 3.27 to 3.74 Å", "Si1": "9 Y (8 at 2.92 to 3.29 and 1 at 3.70 Å) and 1 Si at 3.37 Å", "Si2": "8 Y at 2.96 to 3.14 Å", "Si3": "9 Y (8 at 2.94 to 3.29 and 1 at 3.75 Å) and 2 Si at 3.66 Å", "C": "6 Y (3 at 2.45 and 3 at 2.46 Å) [CY₆ octahedron]"}, "lowest_mixture_of_other_formulas": [{"formula": "Y20Si12C", "space_group": "P2/m", "share_of_atoms": 0.956, "formation_energy_eV_per_atom": -0.787, "structure_is_from": "the Materials Project"}, {"formula": "YSi", "space_group": "Cmcm", "share_of_atoms": 0.025, "formation_energy_eV_per_atom": -0.9, "structure_is_from": "the Materials Project"}, {"formula": "Y3C4", "space_group": "P4/mnc", "share_of_atoms": 0.019, "formation_energy_eV_per_atom": -0.475, "structure_is_from": "the Materials Project"}], "energy_above_that_mixture_meV_per_atom": -10}, "notes_on_the_results": {"notes": ["Its moments are too faint for the states to be ranked, so the kind of order isn't decided.", "The formation energy is relative to hcp Y (ferromagnetic in r²SCAN, unlike the real metal; the moments lower it by about 40 meV per atom), diamond Si and graphite.", "The relaxed crystal is itself among the listed phases, one built by analogy with a form of Er₁₅Si₉C.", "DFT often gives a metal weak moments that the real one lacks, so this one's may not be real."]}, "run_times": {"relaxation_and_ground_state": ["The learned potential PET-MAD, first guess at the structure, which DFT may not use (50 atoms): 14 s on 4 vCPUs (AMD EPYC).", "r²SCAN single point, 6 runs (50 atoms): from 1.9 min (54 k-points, light settings) to 14 min (16 k-points, spin-polarised) on 4 vCPUs, summing to 35 min.", "r²SCAN single point, 4 runs (spin-polarised): from 2.4 min (50 atoms, 54 k-points, light settings) to 8.0 min (100 atoms, 48 k-points, light settings) on 16 vCPUs, summing to 17 min.", "r²SCAN single point (100 atoms, 48 k-points, spin-polarised, light settings): 23 min on 32 vCPUs (AMD EPYC).", "r²SCAN single point (50 atoms, 96 k-points, spin-polarised, light settings): 6 s on one H100 GPU.", "r²SCAN relaxation, 2 runs (50 atoms, 54 k-points, spin-polarised, 5 steps): 4.5 to 11 min each on 16 vCPUs.", "r²SCAN single point (50 atoms, 54 k-points, spin-polarised, light settings): 44 min on 4 vCPUs (Intel Xeon 6975P-C).", "r²SCAN single point with band energies (50 atoms, 128 k-points, bands at 50 k-points, spin-polarised): 5.1 min on 16 vCPUs (AMD EPYC).", "Together these used 28 vCPU-hours and 6 s of an H100."]}}